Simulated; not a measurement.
{"formula": "Ca2TiRh4As3", "space_group": "P-4m2", "property": "optical response and colour of a metal", "method": {"name": "r²SCAN", "program": "dft", "known_error": "In our tests on 21 metals, its reflectance near 633 nm missed the measured one by 4 percentage points in the median, but by 19 to 28 in copper, TiN and AuAl₂, and in an earlier test by 38 in VN."}, "notes": ["The spectrum is that of independent particles, without local fields or spin–orbit coupling. The free electrons' damping isn't calculated, but taken as 0.1 eV. The transitions between bands are smeared by 0.1 eV, and their lifetimes, which would smooth peaks and dips, are left out.", "A reflectance is a flat surface's at normal incidence, and the colour is that of its mirror reflection in daylight. They and ε are means over polarisations. The film is free-standing and has that mean ε, and the sunlight is AM1.5G. The sphere is far smaller than the wavelength, and a value for a range is a mean over photon energy.", "The lowest plasmon is taken as the first energy at which ε₁ rises through zero with an ε₂ under 2, or under 5 if that zero is sharp. The strongest peak of energy loss can lie far higher. Over 8 eV ε₁ often grazes zero, so the plasmon can be many eV wide, and another zero could have counted. Its energy hasn't been tested against measurement."], "values": {"unscreened_plasma_energy_of_free_electrons_eV": 2.68, "least_unscreened_plasma_energy_over_polarisations_eV": 2.08, "polarisation_of_plasmon_and_onset": "across c", "lowest_plasmon_eV": 15.77, "interband_onset_eV": null, "reflectance_percent": {"450 nm": 48, "550 nm": 48, "633 nm": 52, "650 nm": 52}, "permittivity_at_633_nm": {"ε1": 2.3, "ε2": 20}, "interband_ε2": {"0.5 eV": 56, "0.75 eV": 27, "1 eV": 19, "1.25 eV": 24, "1.5 eV": 14, "2 eV": 18, "3 eV": 13, "5 eV": 6.9}, "colour_CIELAB": {"L*": 75, "a*": 2, "b*": 2, "C*": 2}, "sunlight_absorbed_by_an_opaque_piece_percent": 50, "daylight_through_a_10_nm_film_percent": 28, "width_of_hyperbolic_range_eV": 0.0, "absorption_of_a_small_sphere_in_water_um2_per_um3": {"400 to 700 nm": 15, "700 to 1350 nm": 6.1}, "mean_interband_ε2_from_800_to_2500_nm": 25}, "structure": {"cell": {"a": 4.051, "c": 10.766}, "sites": [["Ca", "2g", 0, 0.5, 0.2601], ["Ti", "1a", 0, 0, 0], ["Rh", "1c", 0.5, 0.5, 0.5], ["Rh", "1d", 0, 0, 0.5], ["Rh", "2g", 0, 0.5, 0.8611], ["As", "1b", 0.5, 0.5, 0], ["As", "2g", 0, 0.5, 0.6344]], "relaxed_in": "r²SCAN", "starting_structure": "a calculated one from the Alexandria database"}, "ground_state": {"method": "r²SCAN", "program": "dft", "energy_above_hull_meV_per_atom": 51, "magnetic_order": "none"}, "notes_on_the_results": {"notes": ["The free electrons' plasma energy is 2.68 eV (2.9 across c and 2.1 along c). The plasmon is given for light polarised across c, where the crystal conducts best. That polarisation's ε₁ first rises through zero at 0.98 eV, but with an ε₂ of 15 that is too damped to count as a plasmon. The lowest zero that is sharp, or has little loss, is the plasmon at 15.77 eV. By axis, the lowest plasmons are: none under 8 eV (a zero at 0.98 eV is too damped) across c and 6.98 eV (a zero at 0.11 eV is too damped) along c.", "Up to 8 eV, the mean ε₂ of the transitions between bands has a local peak of 21 at 1.9 eV. For light polarised across c, the ε₂ of the transitions between bands is already over 1 at 0.3 eV, the lowest energy that is looked at, so no onset is given. A clear window, in which it stays under 1 just above the plasmon, is looked for only where the plasmon lies under 5 eV.", "At 633 nm, by axis, ε is 9.2 + 16i across c and −12 + 26i along c. Depending on the polarisation, it reflects 45% across c and 67% along c, a contrast of 22 points.", "The absorption of a small sphere of it in water has no strong, clear peak between 0.5 and 5 eV, but rises to 64 μm² per μm³ by 5 eV. The sphere's plasmon needs ε₁ near −3.5 and a small ε₂.", "From 5.14 eV to 6.98 eV, ε₁ is negative for one polarisation and positive for another, and that is the widest of several such stretches. But to count as hyperbolic it has to be larger in size than ε₂ in both, and no such range is 0.05 eV wide. Within that stretch it comes nearest at 5.80 eV, where ε is 1.2 + 5.6i across c and −1.5 + 5.7i along c."]}, "run_times": {"this_property": ["r²SCAN single point with independent-particle optics (10 atoms, 324 k-points, 162-point k-mesh for the optics, 162 bands, k·p interpolation between the k-points): 1.8 min on 4 vCPUs (AMD EPYC)."]}}